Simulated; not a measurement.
{"formula": "Ba7Pd(BO3)6", "space_group": "R-3", "property": "dielectric response", "method": {"name": "r²SCAN perturbation theory, at 0 K", "program": "dft", "known_error": "In our tests against measurements, in r²SCAN, electronic permittivities under 5, in transition metals' compounds, were typically 10% off (4 crystals), and static ones under 20 were 4% off (85, mostly measured at room temperature)."}, "notes": ["The indices and the reflectance, at normal incidence, hold well below the gap and above the vibrations, and the polarisability is by Clausius and Mossotti's relation. A single permittivity is a mean over directions, and the single index and the reflectance follow from the mean electronic permittivity. The principal indices are listed lowest first, and the birefringence is their spread.", "Tensors have x along a and y in the plane of a and b, and a Born tensor is that of the atom at its site's listed position, with a row for each direction of the field. An element's sites are numbered in the structure's order.", "The listed frequencies are harmonic, at Γ and transverse, with each degenerate set given once. Stability away from Γ wasn't calculated.", "The remaining notes are on the crystal's structure and ground state.", "In our tests on compounds of Rh, Ir, Pd, Pt or Au with oxygen or a halogen, the gap in r²SCAN was typically 30 to 50% narrower than HSE06's, which may itself be too wide."], "values": {"static_permittivity": 11.7, "electronic_permittivity": 3.72, "ionic_permittivity": 8.01, "refractive_index": 1.93, "principal_refractive_indices": [1.91, 1.91, 1.964], "birefringence": 0.054, "reflectance_below_the_gap": 0.101, "electronic_polarisability_Å3_per_formula_unit": 53.4, "static_permittivity_tensor": [[11.3, 0, 0], [0, 11.3, 0], [0, 0, 12.6]], "electronic_permittivity_tensor": [[3.65, 0, 0], [0, 3.65, 0], [0, 0, 3.86]], "born_charges_e": [{"site": "Ba1", "mean": 2.76, "tensor": [[2.32, -0.02, 0], [0.02, 2.32, 0], [0, 0, 3.64]]}, {"site": "Ba2", "mean": 2.76, "tensor": [[2.88, 0.55, 0.09], [0.44, 2.91, 0.08], [0.29, -0.45, 2.48]]}, {"site": "Pd", "mean": 2.7, "tensor": [[2.69, -0.42, 0], [0.42, 2.69, 0], [0, 0, 2.72]]}, {"site": "B", "mean": 2.06, "tensor": [[2.08, -0.65, 0], [-0.21, 1.12, -1.65], [-0.85, -0.54, 2.99]]}, {"site": "O1", "mean": -2.16, "tensor": [[-2.2, 0.5, -0.38], [0.71, -2.18, 0.96], [-0.38, 0.56, -2.09]]}, {"site": "O2", "mean": -1.6, "tensor": [[-1.1, 0.19, -0.26], [-0.26, -1.45, 1.0], [0.22, 0.64, -2.25]]}, {"site": "O3", "mean": -1.97, "tensor": [[-1.73, 0.02, 0.1], [-0.21, -1.99, -0.24], [-0.27, -0.35, -2.18]]}], "infrared_active_frequencies_cm-1": [61, 66, 81, 91, 115, 121, 134, 146, 168, 173, 193, 194, 246, 259, 267, 284, 293, 308, 314, 368, 583, 585, 601, 617, 730, 736, 903, 906, 1115, 1136, 1301, 1320], "permittivity_that_each_adds": [0.41, 0.48, 0.3, 0.04, 0.86, 0.23, 1.11, 0.59, 1.5, 0.22, 0.0, 0.17, 0.55, 0.23, 0.01, 0.13, 0.07, 0.33, 0.08, 0.15, 0.0, 0.01, 0.01, 0.01, 0.04, 0.01, 0.01, 0.0, 0.23, 0.12, 0.1, 0.02], "other_optical_frequencies_cm-1": [68, 71, 83, 96, 99, 129, 153, 159, 180, 196, 224, 240, 250, 266, 272, 302, 303, 332, 565, 565, 595, 595, 740, 747, 899, 904, 1142, 1192, 1313, 1322], "highest_polar_longitudinal_frequency_cm-1": 1334}, "structure": {"cell": {"a": 13.068, "c": 9.537}, "sites": [["Ba", "3a", 0, 0, 0], ["Ba", "18f", 0.0365, 0.4678, 0.2994], ["Pd", "3b", 0, 0, 0.5], ["B", "18f", 0.057, 0.1881, 0.2545], ["O", "18f", 0.0096, 0.254, 0.2056], ["O", "18f", 0.0278, 0.1485, 0.3949], ["O", "18f", 0.0345, 0.866, 0.179]], "relaxed_in": "r²SCAN", "starting_structure": "a guess, made by putting other elements into another crystal's structure, and relaxing or resizing it with learned potentials"}, "ground_state": {"method": "r²SCAN", "program": "dft", "energy_above_hull_meV_per_atom": 0, "magnetic_order": "none"}, "notes_on_the_results": {"notes": ["Of the 8.01 that the ions add to the mean permittivity, 1.50 comes from the vibration at 168 cm⁻¹ (kinetic energy 73% O and 19% Ba), 1.11 from that at 134 cm⁻¹ (39% O, 34% Ba and 23% Pd) and 0.86 from that at 115 cm⁻¹ (70% Ba, 16% O and 11% Pd). The lowest vibration that adds 0.1 or more is at 61 cm⁻¹ (88% Ba), and adds 0.41. The polar vibrations' mean frequency, weighted by what each adds and taken over inverse squares, is 123 cm⁻¹.", "The lowest optical vibration's kinetic energy is 88% Ba, and the highest one's 75% B and 25% O.", "The structure's symmetry forbids piezoelectricity."]}, "run_times": {"this_property": ["r²SCAN DFPT Γ-point phonons, permittivity and Born charges with their ground state (32 atoms, 28 k-points, further k-points of its own for the field's response): 91 s on 16 vCPUs (AMD EPYC)."]}}